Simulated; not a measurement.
{"material": "amorphous Si₇₉Al₂₁ oxynitride with 32% N", "nominal_atomic_percent": {"Al": 7.97, "N": 19.85, "O": 42.18, "Si": 30.0}, "how_its_cells_were_made": "The learned potential PET-MAD-S 1.6 cooled 6 melts of about 100 atoms (starting temperature 4000 to 4300 K) at 87 to 95 K/ps, with its pressure corrected to DFT's, to 45% of their starting temperature, and then to 300 K in a few ps. VASP, in r²SCAN+rVV10 without spin, then relaxed each glass's atoms and volume at 0 K. Springs kept the hot anions from pairing. So fast a quench leaves more disorder than a real glass has, and the composition may really crystallise or unmix.", "cell": "Number 5 of 6. One cell's values scatter about the glass's.", "atoms_in_the_cell": {"Al": 8, "N": 20, "O": 42, "Si": 30}, "structure": {"method": "A learned potential's quench, last relaxed in r²SCAN+rVV10 by our DFT code.", "cubic_cell_side_angstrom": 10.954, "positions_angstrom": {"Al": [[6.46, 6.41, 7.22], [8.97, 5.12, 3.52], [5.2, 8.45, 5.42], [6.56, 9.18, 1.47], [0.93, 1.3, 6.46], [0.63, 4.86, 1.31], [10.72, 7.02, 2.73], [9.61, 7.06, 7.83]], "N": [[8.06, 3.79, 2.73], [5.13, 1.49, 5.42], [2.44, 6.21, 5.78], [3.71, 8.16, 4.24], [4.1, 2.69, 7.98], [9.77, 1.51, 2.91], [7.02, 8.39, 5.12], [2.18, 4.83, 8.37], [7.32, 8.45, 0.03], [0.42, 10.7, 7.22], [0.41, 6.57, 8.15], [2.92, 10.94, 8.54], [4.57, 4.14, 5.66], [3.71, 1.74, 1.5], [5.27, 1.08, 10.11], [9.76, 8.37, 6.41], [1.72, 8.89, 6.15], [8.22, 6.31, 6.79], [8.78, 6.95, 3.9], [2.62, 2.11, 9.96]], "O": [[6.26, 3.69, 9.95], [1.33, 2.45, 7.64], [10.94, 2.2, 5.41], [3.05, 2.54, 4.01], [6.74, 2.18, 1.03], [6.69, 2.88, 6.99], [0.21, 4.73, 6.26], [3.91, 4.24, 10.91], [9.32, 2.97, 7.36], [7.65, 1.8, 4.57], [7.86, 9.31, 2.61], [3.74, 0.08, 3.68], [5.51, 3.05, 3.25], [8.65, 7.06, 9.54], [10.5, 5.2, 2.68], [0.86, 7.67, 3.97], [3.19, 10.62, 0.1], [7.85, 1.85, 9.39], [1.32, 6.47, 1.7], [0.33, 5.07, 10.54], [2.33, 6.79, 10.24], [1.46, 8.82, 0.65], [2.59, 0.52, 6.01], [5.12, 6.75, 6.03], [5.99, 4.75, 1.37], [5.86, 6.27, 10.31], [5.44, 10.44, 1.44], [6.34, 7.79, 8.31], [9.22, 3.85, 4.82], [0.65, 0.13, 10.57], [7.66, 0.75, 6.96], [10.75, 10.34, 4.58], [4.29, 5.76, 3.62], [10.6, 10.08, 1.96], [5.97, 7.73, 2.65], [9.69, 7.33, 1.28], [10.0, 9.16, 10.46], [4.65, 9.94, 6.12], [1.76, 3.54, 1.35], [1.39, 0.76, 2.89], [3.7, 7.47, 1.47], [5.62, 5.06, 7.92]], "Si": [[2.46, 3.18, 8.45], [3.0, 2.99, 0.54], [0.17, 9.78, 0.49], [10.95, 9.52, 6.02], [8.78, 2.52, 3.63], [4.5, 0.46, 0.64], [6.58, 2.17, 10.38], [1.34, 5.63, 7.02], [2.15, 7.77, 4.95], [6.75, 1.51, 5.82], [4.02, 5.73, 5.27], [4.35, 7.27, 2.95], [2.87, 1.28, 2.96], [5.2, 3.73, 7.2], [8.49, 7.53, 5.64], [6.58, 3.44, 2.11], [8.99, 8.0, 0.01], [4.04, 1.31, 8.94], [10.78, 0.25, 3.16], [6.88, 7.41, 9.75], [1.23, 5.83, 9.46], [10.22, 3.46, 6.05], [2.12, 0.37, 10.05], [4.04, 0.19, 5.26], [2.08, 10.23, 7.16], [5.45, 4.81, 10.81], [4.56, 2.89, 4.51], [7.48, 8.07, 3.53], [2.23, 7.42, 0.76], [8.05, 2.11, 7.82]]}}, "density": {"method": "The volume that VASP's r²SCAN+rVV10 gave after the learned potential's quench.", "known_error": "It was 4% from the measured density (root mean square) in 45 oxide glasses and dense films.", "g_per_cm3": 2.54}, "thermal_conductivity": {"method": "Calculated by the harmonic theory of Allen and Feldman, in r²SCAN+rVV10 without spin, by our plane-wave PAW DFT code. That relaxed the cell's atoms again at its volume, to 0.003 eV/Å, and found its force constants by perturbation theory, at 500 eV and Γ. They were interpolated to 4×4×4 wavevectors, with the long-ranged forces of the Born charges. A mode's diffusivity sums its couplings to the others by the heat flux, and we gave that sum's delta function a Gaussian's standard deviation of 1.6 meV, which is four spacings of the lower half of the modes. The modes have Bose–Einstein statistics, and the structure is frozen at every temperature. Anharmonicity, the long free paths of sound waves, any electrons' heat and a film's interfaces are left out.", "known_error": "It usually reads low, and it failed its check on films. For about 55 bulk oxide glasses at room temperature, it gave a median 0.8 of the measured value, and 0.65 to 1.1 for eight in ten. About a quarter of those were measured as diffusivities, which we multiplied by our own heat capacities. For 19 oxide and nitride films the median was 0.8 too, but that range was 0.5 to 1.6, and it predicted the changes between one laboratory's films no better than assuming none. In–Zn and In–Ga–Zn oxides read 0.45 to 0.75, and no oxide of Hf or Zr could be checked. Other temperatures are nearly unchecked, and the cold values can be much lower still, as Si₃N₄'s was at 100 K.", "at_300_k_w_per_m_k": 0.984, "along_x_y_and_z_at_300_k_w_per_m_k": [1.05, 0.856, 1.05], "by_temperature_w_per_m_k": {"100 K": 0.413, "150 K": 0.623, "200 K": 0.78, "250 K": 0.896, "300 K": 0.984, "400 K": 1.1, "500 K": 1.18, "600 K": 1.23}}, "dielectric_response": {"method": "Perturbation theory in r²SCAN+rVV10 by our DFT code, on a shifted 2×2×2 mesh, with the ions' part from the harmonic modes at Γ. One soft mode can dominate that part in a cell.", "known_error": "These weren't themselves checked against measurements. In 356 oxide cells both constants were a median 2% above those of a method in VASP, whose static constant erred by about 25% against measured oxides. That one was 1.6 to 1.8 times too high for five of nine films with much La or Zr, and only 0.4 to 0.6 of the four highest measured constants, those of Nb₂O₅, SrTa₂O₆, LaLuO₃ and a bismuth borate.", "electronic_dielectric_constant": 2.74, "static_dielectric_constant": 5.42, "mean_born_charges_e": {"Al": 2.71, "N": -2.08, "O": -1.75, "Si": 3.12}}, "run_times": ["r²SCAN+rVV10 relaxation, perturbation theory with a field and Allen–Feldman sums in our DFT code (100 atoms): 430 s on 16 vCPUs (AMD EPYC)."]}